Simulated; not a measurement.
{"formula": "BaNbF7", "space_group": "P2_1/m", "property": "surface energy and band edges", "of": {"face": "(1 0 -1)", "termination": "F, with 2 F at 1.40 Å, F at 1.53 Å, Nb at 1.92 Å, Ba at 2.12 Å and 2 F at 2.78 Å beneath it as cut"}, "method": {"name": "r²SCAN on a slab, with HSE06 for the band edges that are marked so", "program": "dft", "known_error": "In our tests on ten faces, ionisation energies were on average 0.4 eV off in HSE06 and 0.8 in r²SCAN, and up to 1.1 and 1.7 too low (MgO), and seven faces' affinities 0.3 and 0.4 eV off on average, and up to 0.9 and 1.2; the surface energy is untested."}, "notes": ["The band edges are the crystal's own, and leave out the face's states in the gap.", "The cut isn't flat, but goes round some atoms.", "The cut breaks 12.8 Ba–F (2.71 to 2.78 Å) bonds per nm², for the two new faces together.", "The slab is bare and stoichiometric. A learned potential (PET-OMat) chose its cut and starting positions, from which r²SCAN relaxed it, with its middle held. A reconstruction may have been missed.", "The remaining notes are on the crystal's structure and ground state.", "The gap of a halide in r²SCAN is typically 25 to 35% too narrow, by our tests."], "caution": "The crystal's structure or ground state is in some doubt; see the notes after the results.", "values": {"surface_energy_J_per_m2": 0.38, "ionisation_energy_eV": 9.66, "electron_affinity_eV": 4.22, "ionisation_energy_hse06_eV": 10.84, "electron_affinity_hse06_eV": 3.87, "gap_at_face_eV": 4.91, "filled_surface_states_above_valence_top_eV": 0.52, "tensile_surface_stress_averaged_over_directions_N_per_m": 0.5, "outer_atoms_move_out_from_slab_middle_A": {"F": -0.04}}, "structure": {"cell": {"a": 4.989, "b": 7.508, "c": 7.003, "beta": 94.12}, "sites": [["Ba", "2e", 0.0343, 0.25, 0.313], ["Nb", "2e", 0.4566, 0.25, 0.7832], ["F", "2e", 0.1582, 0.25, 0.9426], ["F", "2e", 0.5787, 0.25, 0.5182], ["F", "2e", 0.6254, 0.25, 0.0447], ["F", "4f", 0.1967, 0.0797, 0.6466], ["F", "4f", 0.3336, 0.5364, 0.2112]], "relaxed_in": "r²SCAN", "starting_structure": "a guess, made by putting other elements into a known structure and scaling its cell", "slab": {"atoms": 90, "thickness_A": 21.0, "surface_cell": {"a": 7.51, "b": 8.3, "gamma": 90.0}}}, "ground_state": {"method": "r²SCAN", "program": "dft", "energy_above_hull_meV_per_atom": 8, "magnetic_order": "none"}, "notes_on_the_results": {"notes": ["Another cut of this face gives 0.33 J/m².", "The remaining notes are on the crystal's structure and ground state.", "The crystal lies 8 meV per atom above another structure of this formula, one built by analogy with a form of BaTaF₇, in space group Pa-3."]}, "run_times": {"this_property": ["The learned potential PET-OMat, first guess at the structure, which DFT may not use (18 atoms): 17 s on 4 vCPUs (AMD EPYC).", "The learned potential PET-OMat, screening and relaxations of candidate slabs, 4 runs (at most 128 atoms): from 1.7 min (1 face) to 11 min (15 faces) on 16 vCPUs, summing to 17 min.", "r²SCAN relaxation in a fixed cell, 8 runs (cell with vacuum): from 22 s (36 atoms, 12 k-points, 7 steps) to 52 s (90 atoms, 6 k-points, 7 steps) on 16 vCPUs, summing to 4.3 min.", "r²SCAN single point, 9 runs (cell with vacuum): from 11 s (36 atoms, 15 k-points) to 31 s (90 atoms, 9 k-points) on 16 vCPUs (AMD EPYC), summing to 2.6 min.", "r²SCAN single point, 6 runs: from 15 s (18 atoms, 54 k-points) to 47 s (54 atoms, 4 k-points, cell with vacuum) on 4 vCPUs (AMD EPYC), summing to 2.4 min.", "r²SCAN single point with band energies, 4 runs (cell with vacuum): from 35 s (54 atoms, 15 k-points, bands at 22 k-points) to 72 s (90 atoms, 9 k-points, bands at 16 k-points) on 16 vCPUs (AMD EPYC), summing to 3.5 min.", "r²SCAN single point with band energies, 2 runs (18 atoms, bands at 1 k-point): 8 s (24 k-points) and 9 s (36 k-points) on 4 vCPUs (AMD EPYC).", "HSE06 single point with band energies (18 atoms, 24 k-points, bands at 3 k-points): 15 s on 16 vCPUs (AMD EPYC).", "HSE06 single point, 4 runs (cell with vacuum): from 30 s (36 atoms, 6 k-points) to 73 s (54 atoms, 4 k-points) on 16 vCPUs (AMD EPYC), summing to 3.1 min.", "Together these used 8.5 vCPU-hours.", "These runs were for 4 cuts of its faces together."]}}